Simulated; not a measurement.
{"formula": "RbTlFe2Br8", "space_group": "P-1", "property": "refractive index and optical absorption", "method": {"name": "r²SCAN+U+rVV10 by independent particles, moved to HSE06's gap, without excitons, local fields, phonons or spin–orbit coupling", "program": "dft", "known_error": "We have no test on magnets, and in our tests on 54 other crystals with direct gaps over 1.2 eV, it missed the refractive index measured below the gap by 3% on average."}, "notes": ["In a magnet one shift for all transitions is crude, and those within an ion's own shell, which colour many such crystals, are missing. If p, d or f levels of Tl form a band edge, spin–orbit coupling mixes them, which can brighten a weak or forbidden transition, though not one that parity forbids, and can shrink the spread between polarisations.", "The onsets share the error of HSE06's gap. In our tests on 44 magnetic insulators of 3d metals, HSE06 missed the measured gap, mostly an edge of absorption, by 0.7 eV on average, and was usually too wide.", "The remaining notes are on the crystal's structure and ground state.", "In our tests on five chlorides and bromides, the gap in r²SCAN with a U was up to 1.5 eV too narrow.", "r²SCAN+U+rVV10 can choose the wrong magnetic order, or give one to a crystal that really has none."], "structure": {"cell": {"a": 6.22, "b": 6.567, "c": 11.11, "alpha": 89.44, "beta": 88.86, "gamma": 71.12}, "sites": [["Rb", "1a", 0, 0, 0], ["Tl", "1b", 0, 0, 0.5], ["Fe", "2i", 0.4781, 0.4177, 0.2554], ["Br", "2i", 0.1305, 0.6293, 0.7437], ["Br", "2i", 0.2724, 0.7891, 0.2543], ["Br", "2i", 0.3998, 0.2631, 0.4355], ["Br", "2i", 0.4111, 0.2618, 0.0759]], "relaxed_in": "r²SCAN+U+rVV10 (U = 2.5 eV on Fe)", "starting_structure": "a calculated one from the Alexandria database"}, "values": {"refractive_index_at_long_wavelengths": 1.89, "electronic_permittivity": 3.59, "refractive_index_at_589_nm": 2.0, "refractive_index_at_589_nm_by_polarisation": {"at 34° from b": 1.96, "at 56° from b": 2.01, "at 36° from c": 2.04}, "birefringence_at_long_wavelengths": 0.061, "birefringence_at_589_nm": 0.074, "abbe_number": 8.6, "onset_of_direct_absorption_at_1_per_μm_eV": 3.07, "onset_above_band_gap_eV": 0.11, "onset_of_direct_absorption_at_10_per_μm_eV": 3.21, "direct_absorption_at_589_nm_per_μm": 0, "efficiency_of_an_ideal_solar_cell_0.5_μm_thick_by_direct_absorption_percent": 3.8}, "ground_state": {"method": "r²SCAN+U+rVV10", "program": "dft", "energy_above_hull_meV_per_atom": 37, "magnetic_order": "antiferromagnetic"}, "notes_on_the_results": {"notes": ["Every transition is moved up by 0.83 eV, which makes the least direct gap 3.01 eV, as in HSE06. The band gap in HSE06 is 2.96 eV, and without phonons nothing is absorbed between the two.", "The transition across r²SCAN+U+rVV10's least direct gap is weak: its Kane energy 2|p|²/m is 0.04 eV, as a mean over polarisations. That is summed over the 2 transitions within about 0.03 eV of the lowest. The first transition at that point whose mean Kane energy is 1 eV or more lies 2.92 eV higher.", "Some polarisation reaches 1 per μm at 3.03 eV, and at 3.12 eV all of them do, a spread of 0.09 eV. The first polarisation lies at 14° from b and the last at 33° from a, 86° apart.", "Up to 10 eV, the mean ε₂, smoothed by 0.1 eV, has peaks of 3.7 at 3.5 eV, 1.5 at 5.5 eV and 3.5 at 6.5 eV.", "Sunlight (AM1.5G) offers 2.1 mA/cm² above the band gap of 2.96 eV, of which a film 500 nm thick on a mirror, with no reflection at its front, absorbs 1.6. With only the radiative loss of a perfect absorber with that gap, a film's efficiency would be 3.8%.", "The remaining notes are on the crystal's structure and ground state.", "The crystal's relaxation began in space group C2/m with 12 atoms in the primitive cell, and didn't keep that symmetry."]}, "run_times": {"this_property": ["HSE06 single point with band energies (24 atoms, 8 k-points, bands at 5 k-points, spin-polarised): 88 s on 32 vCPUs (Intel Xeon).", "r²SCAN+U+rVV10 single point with independent-particle optics (24 atoms, 64 k-points, 275 bands, k·p interpolation between the k-points, spin-polarised): 6.6 min on 16 vCPUs (Intel Xeon).", "r²SCAN+U+rVV10 single point with independent-particle optics (24 atoms, 64 k-points, 1 k-point for the optics, 69 empty bands, spin-polarised): 1.7 min on 16 vCPUs (AMD EPYC).", "Together these used 3.0 vCPU-hours."]}}